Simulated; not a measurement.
{"formula": "MnCuSb", "space_group": "F-43m", "property": "phonon-limited electrical resistivity", "method": {"name": "Harmonic phonons and their coupling to each spin's electrons by linear response in PBEsol, without spin–orbit coupling, and then the Boltzmann equation with the spins held in the ground state's order, whose result our own script scales to the converged plasma energies", "program": "dft", "known_error": "It leaves out magnons and disorder of the spins, and in our tests it gave 0.24 to 0.79 times the measured resistivities of seven magnets that are ordered at 300 K, and Fe's current a polarisation of 21%, against 77% measured in a film (arXiv:2412.20531)."}, "notes": ["The mesh of phonons stands for a supercell 12 Å wide.", "The resistivity that is given without an axis is the inverse of the conductivity's mean over directions, any mean free path is a mean too, and each plasma energy a root mean square.", "Magnons and disorder of the spins are left out. They add to the resistivity and mix the two spins' currents, the more so the nearer the ordering temperature is, which isn't calculated here.", "A magnet's phonons are interpolated plainly, with no correction from the mesh for the Fermi surface, which can put λ a fifth or more off.", "These numbers are for spins that are held in order, which can itself make directions differ. If the real crystal orders only below 300 K, or not at all, then at 300 K its current isn't polarised, and any disordered moments may scatter more than the phonons do.", "It's in PBEsol since we don't run r²SCAN's linear response on magnets.", "The remaining notes are on the crystal's structure and ground state.", "r²SCAN can give a metal moments that are too large, or that the real one lacks, and can choose the wrong order.", "r²SCAN's large moments on Mn made several metals' volumes over 5% too large in our tests."], "caution": "Some of these results are doubtful; see the notes after them.", "values": {"resistivity_300K_microohm_cm": 64, "resistivity_by_axis_300K_microohm_cm": {"a": 72, "c": 53}, "current_weighted_mean_free_path_300K_nm": 7.7, "size_of_the_currents_spin_polarisation_percent": 0, "carriers_by_spin": {"each": {"plasma_energy_eV": 1.5, "states_at_fermi_level_per_eV_per_atom": 0.17, "electron_phonon_coupling_lambda": 0.25, "transport_electron_phonon_coupling": 0.3}}}, "structure": {"cell": {"a": 6.086}, "sites": [["Mn", "4a", 0, 0, 0], ["Cu", "4c", 0.25, 0.25, 0.25], ["Sb", "4b", 0.5, 0.5, 0.5]], "relaxed_in": "r²SCAN", "starting_structure": "a calculated one from the Materials Project"}, "measured": ["The measured Néel temperature is 55 K, from the magnetisation and heat capacity, on a single crystal (Regnat et al., arXiv:1804.03223, 2018).", "Another published value of the Néel temperature is about 50 K, from the magnetic susceptibility, on a polycrystal (Máca et al., arXiv:1102.5373, 2011)."], "ground_state": {"method": "r²SCAN", "program": "dft", "energy_above_hull_meV_per_atom": 28, "magnetic_order": "antiferromagnetic"}, "notes_on_the_results": {"notes": ["The values aren't for the structure given, but for the one to which it relaxes again in PBEsol, where its volume is 5.3% smaller. The moments within its atoms' spheres are 10% below the ground state's.", "The two spins conduct alike along every direction, so the current isn't polarised.", "Any mean free path isn't scaled to the converged plasma energies, and its convergence wasn't checked. With an eighth of the points on the mesh for the Fermi surface, the resistivity differs by up to 3%. For any spin that carries much of the current, the full mesh's density of states is within 3% of the converged one. The phonons' own mesh wasn't refined. At q = (0.5, 0.5, 0), q = (0.5, 0.5, 0.5), q = (1, 0, 0) and q = (1, 0, 0.5) in the reciprocal axes of the cell that is given, where a distortion would double the magnetic cell, the phonons are merely interpolated, so an instability there could be missed."]}, "run_times": {"this_property": ["PBEsol single point, 2 runs (6 atoms, spin-polarised): 9 s (96 k-points) and 24 s (810 k-points) on 4 vCPUs (Intel Xeon).", "PBEsol relaxation (6 atoms, 360 k-points, spin-polarised, 5 steps): 25 s on 4 vCPUs (Intel Xeon).", "PBEsol DFPT electron–phonon coupling with its ground state and Boltzmann resistivity (6 atoms, 486 k-points, 18-point q-mesh, 9,216-point fine k- and q-mesh, spin-polarised): 21 min on 60 vCPUs (Intel Xeon).", "Together these used 21 vCPU-hours."]}}